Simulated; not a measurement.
{"formula": "La3PTe2", "space_group": "P-3m1", "property": "relaxed structure and formation energy", "method": {"name": "r²SCAN+rVV10", "program": "dft", "known_error": "On compounds with a large volume per atom in our tests, it missed measured formation enthalpies by 0.06 eV per atom and volumes by 1.7% on average. Its competing phases and elements may have used one too. Put on one zero, their energies agreed within 0.13 meV per atom in nine of ten, but about one magnetic run in fifty ended in another state."}, "notes": ["A learned potential took the relaxation's first steps, and DFT finished it. No distortion of lower symmetry was looked for, except any that an order of spins or orbitals brings, so the crystal may be unstable against one.", "The values with spin–orbit coupling rest on a further run, with no atom moved. All the others leave it out.", "The hull is built from a list of measured and predicted phases of these elements, in the same method. Most of those were relaxed by a learned potential and then loosely by DFT, which in a few left the potential's cell as it was.", "The states at the Fermi level are averaged over about 0.1 eV.", "A label such as La1 counts that element's sites, in the structure's order.", "The formation energy is relative to double hcp La, black P (measured enthalpies usually start from red P or else from white P, which lies higher) and trigonal Te."], "caution": "Some of these results are doubtful; see the notes after them.", "values": {"formation_energy_eV_per_atom": -1.881, "energy_above_hull_meV_per_atom": 11, "cohesive_energy_eV_per_atom": 5.42, "band_gap_eV": 0.0, "states_at_fermi_level_per_eV_per_atom": 0.46, "unenhanced_sommerfeld_coefficient_mJ_per_K2_per_mol_of_atoms": 1.09, "density_g_per_cm3": 6.17, "volume_Å3_per_atom": 31.55, "magnetic_order": "none", "formation_energy_with_spin_orbit_eV_per_atom": -1.878, "band_gap_with_spin_orbit_eV": 0.0, "states_at_fermi_level_with_spin_orbit_per_eV_per_atom": 0.46, "dimensions_of_bonding": 3, "is_polar": false, "nearest_neighbours_Å": {"La–P": 3.0, "La–Te": 3.21}, "neighbours": {"La1": "6 Te at 3.21 Å [LaTe₆ octahedron, angles 87 to 93°]", "La2": "3 P at 3.00 Å and 3 Te at 3.28 Å [LaP₃Te₃ octahedron, angles 85 to 95°]", "P": "6 La at 3.00 Å", "Te": "6 La (3 at 3.21 and 3 at 3.28 Å)"}, "lowest_mixture_of_other_formulas": [{"formula": "La2PTe", "space_group": "R-3m", "share_of_atoms": 0.5, "formation_energy_eV_per_atom": -1.913, "structure_is_from": "Alexandria"}, {"formula": "La6PTe5", "space_group": "C2/m", "share_of_atoms": 0.5, "formation_energy_eV_per_atom": -1.871, "structure_is_from": "Alexandria"}], "energy_above_that_mixture_meV_per_atom": 11}, "structure": {"cell": {"a": 4.425, "c": 11.163}, "sites": [["La", "1a", 0, 0, 0], ["La", "2d", "1/3", "2/3", 0.3596], ["P", "1b", 0, 0, 0.5], ["Te", "2d", "1/3", "2/3", 0.8252]], "relaxed_in": "r²SCAN+rVV10", "before_relaxation": {"source": "a calculated one from the Open Quantum Materials Database", "space_group": "P-3m1", "cell": {"a": 4.424, "c": 11.209}, "sites": [["La", "1a", 0, 0, 0], ["La", "2d", "1/3", "2/3", 0.3602], ["P", "1b", 0, 0, 0.5], ["Te", "2d", "1/3", "2/3", 0.8245]]}}, "notes_on_the_results": {"notes": ["Through its 6 Te, La1 shares edges with 12 La, and corners with 6 La (La–Te–La 178°). Through its 3 P and 3 Te, La2 shares edges with 12 La, and corners with 6 La (La–P/Te–La 178 to 180°).", "Another structure of this formula, one from Alexandria in space group C2/m, lies 10 meV per atom below the crystal. That structure has a formation energy of −1.892 eV per atom and 31.6 Å³ per atom, and is listed with 12 atoms in its primitive cell. On its own mesh of k-points, that structure's gap is zero in r²SCAN+rVV10.", "No lower state came from starting with parallel or opposed spins."]}, "run_times": {"relaxation_and_ground_state": ["The learned potential PET-MAD, first guess at the structure, which DFT may not use (6 atoms): 13 s on 4 vCPUs (AMD EPYC).", "r²SCAN+rVV10 single point, 7 runs (6 atoms): from 9 s (243 k-points, light settings) to 17 s (50 k-points, spin-polarised) on 4 vCPUs (AMD EPYC), summing to 93 s.", "r²SCAN+rVV10 single point, 3 runs (12 atoms, 128 k-points, spin-polarised, light settings): 9 to 17 s each on 16 vCPUs, summing to 40 s.", "r²SCAN+rVV10 relaxation (6 atoms, 243 k-points, 4 steps): 7 s on 16 vCPUs (AMD EPYC).", "r²SCAN+rVV10 single point with band energies (6 atoms, 243 k-points, bands at 139 k-points): 9 s on 16 vCPUs (AMD EPYC).", "r²SCAN+rVV10 single point with density of states (6 atoms, 144 k-points, 1,152-point k-mesh for the density of states): 7 s on 16 vCPUs (AMD EPYC).", "r²SCAN+rVV10+SOC single point with density of states (6 atoms, 144 k-points, 1,152-point k-mesh for the density of states): 20 s on 16 vCPUs (AMD EPYC).", "Together these used 29 vCPU-minutes."]}}